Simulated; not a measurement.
{"formula": "Sr2SnS4", "space_group": "Ama2", "property": "infrared spectrum", "method": {"name": "r²SCAN+rVV10, from the harmonic vibrations at Γ and the Born charges, with the response to a field in r²SCAN", "program": "dft", "known_error": "In our tests of r²SCAN on 200 measured infrared and Raman lines of 41 crystals, half of the frequencies were within 1.6% and nine in ten within 7%, soft ones worst, but no intensity was compared with a measurement."}, "notes": ["By symmetry, the optical modes are 8A2, seen in Raman spectra alone; and 11A1 + 8B1 + 12B2, seen in both Raman and infrared spectra.", "Only a few kinds of bond are examined in naming a mode's motion, so it may also stretch others.", "The lines are at their harmonic, transverse frequencies. Stability away from Γ wasn't calculated. Intensities are areas, averaged over directions and for a mole of the formula as it's written. A relative one has the largest as 100, and is null where symmetry forbids the line. Brackets give the direction of the field that is absorbed. Only the main shares of the kinetic energy are given.", "The values leave out spin–orbit coupling.", "The remaining notes are on the crystal's structure and ground state.", "The gap in r²SCAN+rVV10 is typically 20 to 30% too narrow, by our tests."], "caution": "Some of these results are doubtful; see the notes after them.", "values": {"infrared_active_lines": 31, "strongest_line_cm-1": 236, "its_intensity_km_per_mol": 311, "total_intensity_km_per_mol": 2164, "highest_polar_longitudinal_frequency_cm-1": 381, "lines": [{"frequency_cm-1": 44, "symmetry": "A2", "relative_intensity": null, "raman_active": true, "kinetic_energy": "Sr 81%, S 19%"}, {"frequency_cm-1": 60, "symmetry": "B1 (∥ a)", "relative_intensity": 9, "raman_active": true, "kinetic_energy": "Sr 74%"}, {"frequency_cm-1": 65, "symmetry": "A1 (∥ c)", "relative_intensity": 2, "raman_active": true, "kinetic_energy": "Sn 53%, S 31%, Sr 16%", "motion": "shifts SnS₄ groups"}, {"frequency_cm-1": 65, "symmetry": "A2", "relative_intensity": null, "raman_active": true, "kinetic_energy": "Sr 90%"}, {"frequency_cm-1": 67, "symmetry": "B2 (∥ b)", "relative_intensity": 0, "raman_active": true, "kinetic_energy": "Sn 46%, Sr 28%, S 26%", "motion": "shifts SnS₄ groups"}, {"frequency_cm-1": 80, "symmetry": "A1 (∥ c)", "relative_intensity": 5, "raman_active": true, "kinetic_energy": "Sr 84%"}, {"frequency_cm-1": 85, "symmetry": "B2 (∥ b)", "relative_intensity": 18, "raman_active": true, "kinetic_energy": "Sr 64%, Sn 23%"}, {"frequency_cm-1": 89, "symmetry": "A2", "relative_intensity": null, "raman_active": true, "kinetic_energy": "Sn 75%, S 24%", "motion": "shifts SnS₄ groups"}, {"frequency_cm-1": 96, "symmetry": "B1 (∥ a)", "relative_intensity": 1, "raman_active": true, "kinetic_energy": "Sr 90%"}, {"frequency_cm-1": 101, "symmetry": "A1 (∥ c)", "relative_intensity": 4, "raman_active": true, "kinetic_energy": "Sr 72%, S 20%"}, {"frequency_cm-1": 109, "symmetry": "B2 (∥ b)", "relative_intensity": 11, "raman_active": true, "kinetic_energy": "Sr 85%"}, {"frequency_cm-1": 118, "symmetry": "B1 (∥ a)", "relative_intensity": 3, "raman_active": true, "kinetic_energy": "Sr 52%, Sn 31%, S 17%"}, {"frequency_cm-1": 138, "symmetry": "A1 (∥ c)", "relative_intensity": 9, "raman_active": true, "kinetic_energy": "Sr 57%, Sn 28%"}, {"frequency_cm-1": 141, "symmetry": "B2 (∥ b)", "relative_intensity": 2, "raman_active": true, "kinetic_energy": "Sr 62%, Sn 20%, S 18%"}, {"frequency_cm-1": 144, "symmetry": "B1 (∥ a)", "relative_intensity": 0, "raman_active": true, "kinetic_energy": "S 92%", "motion": "turns SnS₄ groups"}, {"frequency_cm-1": 152, "symmetry": "A2", "relative_intensity": null, "raman_active": true, "kinetic_energy": "S 95%"}, {"frequency_cm-1": 152, "symmetry": "B2 (∥ b)", "relative_intensity": 3, "raman_active": true, "kinetic_energy": "Sr 73%"}, {"frequency_cm-1": 155, "symmetry": "A2", "relative_intensity": null, "raman_active": true, "kinetic_energy": "S 91%", "motion": "turns SnS₄ groups"}, {"frequency_cm-1": 158, "symmetry": "A1 (∥ c)", "relative_intensity": 1, "raman_active": true, "kinetic_energy": "S 77%, Sn 17%"}, {"frequency_cm-1": 162, "symmetry": "B2 (∥ b)", "relative_intensity": 41, "raman_active": true, "kinetic_energy": "S 78%"}, {"frequency_cm-1": 173, "symmetry": "A1 (∥ c)", "relative_intensity": 1, "raman_active": true, "kinetic_energy": "S 86%", "motion": "bends SnS₄ groups"}, {"frequency_cm-1": 174, "symmetry": "B2 (∥ b)", "relative_intensity": 46, "raman_active": true, "kinetic_energy": "S 81%", "motion": "bends SnS₄ groups"}, {"frequency_cm-1": 175, "symmetry": "B1 (∥ a)", "relative_intensity": 19, "raman_active": true, "kinetic_energy": "S 91%", "motion": "turns SnS₄ groups"}, {"frequency_cm-1": 182, "symmetry": "B1 (∥ a)", "relative_intensity": 34, "raman_active": true, "kinetic_energy": "S 91%", "motion": "bends SnS₄ groups"}, {"frequency_cm-1": 188, "symmetry": "A1 (∥ c)", "relative_intensity": 91, "raman_active": true, "kinetic_energy": "S 84%", "motion": "bends SnS₄ groups"}, {"frequency_cm-1": 195, "symmetry": "A2", "relative_intensity": null, "raman_active": true, "kinetic_energy": "S 89%", "motion": "bends SnS₄ groups"}, {"frequency_cm-1": 206, "symmetry": "B2 (∥ b)", "relative_intensity": 5, "raman_active": true, "kinetic_energy": "S 89%", "motion": "bends SnS₄ groups"}, {"frequency_cm-1": 235, "symmetry": "A2", "relative_intensity": null, "raman_active": true, "kinetic_energy": "S 96%", "motion": "bends SnS₄ groups"}, {"frequency_cm-1": 236, "symmetry": "B1 (∥ a)", "relative_intensity": 100, "raman_active": true, "kinetic_energy": "S 74%, Sr 22%"}, {"frequency_cm-1": 260, "symmetry": "A1 (∥ c)", "relative_intensity": 88, "raman_active": true, "kinetic_energy": "S 86%"}, {"frequency_cm-1": 264, "symmetry": "B2 (∥ b)", "relative_intensity": 33, "raman_active": true, "kinetic_energy": "S 84%"}, {"frequency_cm-1": 318, "symmetry": "A1 (∥ c)", "relative_intensity": 9, "raman_active": true, "kinetic_energy": "S 85%, Sn 15%", "motion": "stretches Sn–S"}, {"frequency_cm-1": 319, "symmetry": "B2 (∥ b)", "relative_intensity": 26, "raman_active": true, "kinetic_energy": "S 85%", "motion": "stretches Sn–S"}, {"frequency_cm-1": 338, "symmetry": "A1 (∥ c)", "relative_intensity": 6, "raman_active": true, "kinetic_energy": "S 96%", "motion": "stretches Sn–S"}, {"frequency_cm-1": 348, "symmetry": "B2 (∥ b)", "relative_intensity": 14, "raman_active": true, "kinetic_energy": "S 95%", "motion": "stretches Sn–S"}, {"frequency_cm-1": 352, "symmetry": "B1 (∥ a)", "relative_intensity": 63, "raman_active": true, "kinetic_energy": "S 82%, Sn 18%", "motion": "stretches Sn–S antisymmetrically"}, {"frequency_cm-1": 360, "symmetry": "A2", "relative_intensity": null, "raman_active": true, "kinetic_energy": "S 76%, Sn 23%", "motion": "stretches Sn–S antisymmetrically"}, {"frequency_cm-1": 364, "symmetry": "B2 (∥ b)", "relative_intensity": 16, "raman_active": true, "kinetic_energy": "S 78%, Sn 21%", "motion": "stretches Sn–S antisymmetrically"}, {"frequency_cm-1": 366, "symmetry": "A1 (∥ c)", "relative_intensity": 36, "raman_active": true, "kinetic_energy": "S 81%, Sn 19%", "motion": "stretches Sn–S antisymmetrically"}]}, "structure": {"cell": {"a": 9.981, "b": 10.312, "c": 7.269}, "sites": [["Sr", "4a", 0, 0, 0], ["Sr", "4b", 0.25, 0.1912, 0.4607], ["Sn", "4b", 0.25, 0.2773, 0.9725], ["S", "4b", 0.25, 0.0701, 0.8145], ["S", "4b", 0.25, 0.4396, 0.7378], ["S", "8c", 0.0546, 0.2742, 0.1646]], "relaxed_in": "r²SCAN+rVV10", "starting_structure": "a measured one from the Crystallography Open Database"}, "ground_state": {"method": "r²SCAN+rVV10", "program": "dft", "energy_above_hull_meV_per_atom": 20, "magnetic_order": "none"}, "notes_on_the_results": {"notes": ["The second strongest line, at 188 cm⁻¹, is 91% as strong as the strongest, so a small error could make them change places.", "The Born charges, as means over directions and each element's atoms, are 2.51 for Sr, 3.03 for Sn and −2.01 for S. A line's dipole needn't follow from the mean Born charges, since their principal values run from −2.38 to −1.55 for S."]}, "run_times": {"this_property": ["r²SCAN+rVV10 finite-difference Γ-point phonons with their ground state (14 atoms, 32 k-points): 84 s on 16 vCPUs (AMD EPYC).", "r²SCAN DFPT permittivity and Born charges with their ground state (14 atoms, 32 k-points, further k-points of its own for the field's response): 15 s on 16 vCPUs (AMD EPYC).", "Together these used 26 vCPU-minutes."]}}